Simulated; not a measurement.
{"formula": "HfO2", "space_group": "P4_2/mnm", "property": "point defect", "of": {"defect": "Tm on Hf's site"}, "method": {"name": "r²SCAN supercell at one k-point, searched from several starting structures in PBEsol, relaxed in VASP, given its energies by single points in our DFT code, corrected for its size, and set against HSE06's band edges, with the 4f electrons of Tm held in the core, as many as Tm³⁺ has", "program": "VASP 6.6.1 for the supercells' structures, with our DFT code for their energies, our DFT code for the band edges and the permittivity, and pydefect 0.10.1 for the correction", "known_error": "This sort of defect wasn't checked systematically, but donors' levels deeper than 0.1 eV were 0.4 eV from measured ones on average, and anion vacancies' 0.6 eV; any level at which the 4f shell of Tm gains or loses an electron is missing, and so is any charge that needs one, and localised holes were up to 0.8 eV too deep; formation energies were 0.5 eV off for Schottky and Frenkel pairs, nearly all in halides, and a like calculation of neutral oxygen vacancies was 0.8 eV off. All those tests but the oxygen vacancies' had VASP's energies for the supercells, and not our DFT code's. The cells weren't relaxed again in our DFT code, which would usually change the energies only slightly. A capture's relaxation and emission peak are more sensitive to that."}, "notes": ["Charges from +1 to −1 were calculated, in a supercell of 72 atoms whose images lie 9.7 Å apart. There, at one mean-value k-point, away from Γ, VASP relaxed ten defect structures with PBEsol, and then, with r²SCAN, the best at each charge that the defect held. A relaxation stops, often at its first step in the second functional, once it is predicted to gain under 4 meV more in the first or 8 meV in the second, and that gain is counted. One that runs out of steps may have up to 50 meV left. The size correction (after Kumagai and Oba) uses a static permittivity of 25 to 29 by axis.", "The 4f electrons of Tm are held in the core, so any band edge, level or trapping that they would bring is left out.", "The remaining notes are on the crystal's structure and ground state.", "The gap in r²SCAN is typically 20 to 30% too narrow, by our tests."], "caution": "Some of these results are doubtful; see the notes after them.", "structure": {"cell": {"a": 4.838, "c": 3.22}, "sites": [["Hf", "2a", 0, 0, 0], ["O", "4f", 0.3051, 0.3051, 0]], "relaxed_in": "r²SCAN", "starting_structure": "a calculated one from the Materials Project"}, "values": {"host_band_gap_eV": 5.63, "stable_charges": null, "transition_levels": [{"charges": "0/-1", "above_valence_band_eV": null, "below_conduction_band_eV": null}], "formation_energy_with_fermi_level_at_valence_band_top_eV": {"+1": null, "0": 2.08, "-1": 2.67}, "formation_energy_with_fermi_level_in_mid_gap_eV": -0.15, "growth_for_these_energies": {"favours_the_defect": "most", "chemical_potentials_from_elements_at_0_K_eV": {"Tm": -8.63, "Hf": -9.08}, "in_equilibrium_with": ["O₂ gas at 1000 K and 1 bar", "solid Tm₄Hf₃O₁₂ (structure by analogy)"]}, "unpaired_electrons_outside_4f_shells": {"0": 1, "-1": 0}, "capture_of_a_carrier": {"charge_before": 0, "captures": "electron", "zero_phonon_line_eV": 5.05, "relaxation_energy_eV": 1.28, "mean_phonon_energy_meV": 48, "huang_rhys_factor": 26.8, "classical_barrier_to_nonradiative_capture_eV": 2.79, "emission_peak_if_radiative_eV": 3.77, "emission_width_at_300_K_eV": 0.68}}, "ground_state": {"method": "r²SCAN", "program": "our DFT code", "energy_above_hull_meV_per_atom": 41, "magnetic_order": "none"}, "notes_on_the_results": {"notes": ["Aligned by the mean electrostatic potential, HSE06's valence-band top lies 0.69 eV below r²SCAN's, and its conduction-band bottom 0.47 eV above r²SCAN's, whose gap is 4.47 eV with the supercell's settings. These values leave out spin–orbit coupling, which hardly changes the ground state's gap. Unless it is said below, a deep level stays put while those edges move, so its depth changes by that edge's shift.", "The formation energies and levels are from single points in our DFT code with r²SCAN, at the same k-point, on the structures that VASP relaxed: the perfect cell's and the defect's at charges of +1 and −1, and also as the trapped hole distorts it. The elements' energies are our DFT code's too, as the chemical potentials are. The structures, the spins, the orbitals that decide which states count and the relaxation that follows a capture are VASP's. So are r²SCAN's own gap and band edges above, and the energy by which the perfect crystal traps a carrier, which therefore compares only roughly with the energies here. Our DFT code holds the 4f electrons of Tm in the core too, with an f projector that was set by agreement with VASP.", "At the level (0/−1) the hole is localised on a single O (one with 2 Hf and 1 Tm neighbours). Its energy is taken from the orbital that it empties, in the distorted cell with that orbital filled, since r²SCAN would spread it out, and moves with the valence-band top from r²SCAN to HSE06. It isn't known whether the defect can turn positive, since no starting structure put a second hole into the first one's distortion.", "At a charge of −1, it has 6 O at 2.17 to 2.21 Å, where Hf had 6 O at 2.09 Å. At a charge of 0 the defect has the localised hole. 73% of its orbital is on one O. The O's 2 bonds to Hf, of 2.04 Å, lengthen by 0.14 Å, and its bond to Tm, of 2.21 Å, lengthens by 0.10 Å.", "At a charge of +1 it or the atoms near it can rearrange, but the best such structure that was found didn't come out stable: it has 6 O at 2.07 to 2.31 Å, where Hf had 6 O at 2.09 Å, and lies 0.3 Å off the site, and one O atom has moved 1.1 Å off its site, and two O have formed a bond of 1.50 Å.", "At a charge of 0 the defect can capture an electron from the conduction-band bottom, which frees 5.05 eV. The atoms then move, by 3.5 amu^½ Å in mass-weighted distance, and give 1.28 eV to phonons, so the emission peaks at 3.77 eV. Of that relaxation, 0.39 eV is the correction for the cell's size, mostly for the ions' polarisation beyond it. The motion and its forces are only those within the cell. By the forces that set off that motion, the phonons' mean energy is 48 meV, and so the Huang–Rhys factor is 27. That makes the band 0.58 eV wide at half its height in the cold, and 0.68 eV at 300 K. The two states' parabolas cross 2.8 eV up, which is the classical barrier to capture without light. Any error in HSE06's gap passes into these energies. Stiff modes rule the phonons' mean energy, so the Huang–Rhys factor is a lower bound. This isn't the light of a transition within Tm's own d or f shells, which wasn't calculated. The electron is taken from its band's edge, though by this method it first traps itself in this crystal, by 0.15 eV, which would lower the zero-phonon line by as much. In our tests in GaN, this method's emission peaks were 0.15 to 0.9 eV too low.", "By this method a hole also traps itself in the perfect crystal, by 0.31 eV, so no more than the rest of its depth binds it to the defect.", "O₂ is taken as no richer than at 1000 K and 1 bar, and all else is at 0 K. With the Fermi level less than 2.97 eV below the conduction-band bottom its energy is below zero, so it would form until it had pushed the Fermi level back.", "Only the nearest neighbours are listed, so longer bonds may be left out. HSE06 often makes so wide a gap too narrow, by a few tenths of an eV or, in the widest, by over 2 eV, so levels may lie further from one edge or both than is given, and one just inside the true gap may be missed. The edges' error also passes into the formation energies of charged states, and of those with a shallow or localised carrier.", "With two or more holes, this defect may have a lower structure than the search found, since two O atoms can then bond, and not every pair was tried. So the values that this is likeliest to change aren't given, and the others are for the structures that were found.", "The remaining notes are on the crystal's structure and ground state.", "The crystal lies 41 meV per atom above another structure of this formula, a measured one (COD 1528988) in space group P2_1/c."]}, "run_times": {"this_property": ["Our DFT code, r²SCAN single point (6 atoms, 175 k-points): 6 s on 4 vCPUs (Intel Xeon).", "Our DFT code, HSE06 single point with band energies (6 atoms, 64 k-points, bands at 1 k-point): 12 s on 16 vCPUs (Intel Xeon).", "Our DFT code, r²SCAN single point with band energies (6 atoms, 250 k-points, bands at 4 k-points): 4 s on 4 vCPUs (Intel Xeon).", "Our DFT code, r²SCAN DFPT Γ-point phonons, permittivity and Born charges with their ground state (6 atoms, 175 k-points, further k-points of its own for the field's response): 26 s on 4 vCPUs (Intel Xeon).", "pydefect, finite-size charge corrections, 17 runs: 2 to 3 s each on 4 vCPUs (AMD EPYC), summing to 39 s.", "Our DFT code, r²SCAN single point, 3 runs (72 atoms, 1 k-point, charged cell): 19 to 27 s each on 16 vCPUs (Intel Xeon), summing to 65 s.", "Our DFT code, r²SCAN single point (72 atoms, 1 k-point): 20 s on 4 vCPUs (Intel Xeon).", "Our DFT code, r²SCAN single point with band energies (6 atoms, 250 k-points, bands at 22 k-points): 21 s on 4 vCPUs (Intel Xeon).", "Its runs, timed or not, include those on the perfect crystal, and any on an element, but not those behind its hull of competing phases."]}}